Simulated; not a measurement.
{"series": "Ions by the loss of H from InHMeₙ, in the gas", "what_changes": "the number of Me ligands, n", "about": "These values are gathered from the members' own records, and the series may have further members that aren't given here. A pair of members is compared in the methods that have both. The methods disagree on it if two put it in opposite orders, each by more than any stated margin, and it's otherwise too close to tell if one is within that margin. Signs are counted likewise. A percentage is null where the mean size is within the margin. Agreement between methods doesn't show that they're right.", "quantities": [{"quantity": "the threshold at 0 K of dissociative attachment, with the electron on what is lost, in eV", "methods_and_checks": ["A threshold is the least energy that an electron has to bring for the parts at rest, with no barrier or resonance calculated, and a negative one means that the step gives out energy. Single points in PySCF, in a triple-zeta basis with diffuse functions (quadruple zeta for CCSD(T)), on ωB97X-D3(BJ) structures, with a shared spin–orbit shift and, unless the value is vertical, zero-point energy. A member may never have been made. Each ion has the lowest form that any start reached. Other isomers weren't searched for, and may lie lower. Thresholds of attachment aren't checked against measurements."], "members": [{"member": "e⁻ + InH → In + H⁻", "ωB97M-V": 1.72, "PBE0-D3(BJ)": 1.78, "r²SCAN-D4": 1.74, "B2GP-PLYP-D3(BJ)": 1.86, "CCSD(T)": 1.74}, {"member": "e⁻ + InHMe → InMe + H⁻", "ωB97M-V": 0.65, "PBE0-D3(BJ)": 0.79, "r²SCAN-D4": 0.83, "B2GP-PLYP-D3(BJ)": 0.74, "CCSD(T)": 0.6}, {"member": "e⁻ + InHMe2 → InMe2 + H⁻", "ωB97M-V": 2.29, "PBE0-D3(BJ)": 2.3, "r²SCAN-D4": 2.21, "B2GP-PLYP-D3(BJ)": 2.4, "CCSD(T)": 2.3}], "agreement": {"margin": 0.05, "all methods": {"on_each_member's_sign": {"agree": 3, "disagree": 0}, "on_each_pair's_order": {"agree": 3, "disagree": 0}}, "PBE0-D3(BJ) against ωB97M-V": {"on_each_member's_sign": {"agree": 3, "disagree": 0}, "on_each_pair's_order": {"agree": 3, "disagree": 0}, "mean_difference": 0.07, "mean_absolute_difference_as_percent_of_the_mean_size": 4.5, "mean_absolute_difference_in_changes_between_members_as_percent_of_their_mean_size": 7.9}, "r²SCAN-D4 against ωB97M-V": {"on_each_member's_sign": {"agree": 3, "disagree": 0}, "on_each_pair's_order": {"agree": 3, "disagree": 0}, "mean_difference": 0.04, "mean_absolute_difference_as_percent_of_the_mean_size": 6.0, "mean_absolute_difference_in_changes_between_members_as_percent_of_their_mean_size": 15.9}, "B2GP-PLYP-D3(BJ) against ωB97M-V": {"on_each_member's_sign": {"agree": 3, "disagree": 0}, "on_each_pair's_order": {"agree": 3, "disagree": 0}, "mean_difference": 0.113, "mean_absolute_difference_as_percent_of_the_mean_size": 7.3, "mean_absolute_difference_in_changes_between_members_as_percent_of_their_mean_size": 3.0}, "CCSD(T) against ωB97M-V": {"on_each_member's_sign": {"agree": 3, "disagree": 0}, "on_each_pair's_order": {"agree": 3, "disagree": 0}, "mean_difference": -0.00667, "mean_absolute_difference_as_percent_of_the_mean_size": 1.7, "mean_absolute_difference_in_changes_between_members_as_percent_of_their_mean_size": 4.3}}}, {"quantity": "the threshold at 0 K of dissociative ionisation, in eV", "methods_and_checks": ["A threshold is the least energy that an electron has to bring for the parts at rest, with no barrier or resonance calculated, and a negative one means that the step gives out energy. Single points in PySCF, in a triple-zeta basis with diffuse functions (quadruple zeta for CCSD(T)), on ωB97X-D3(BJ) structures, with a shared spin–orbit shift and, unless the value is vertical, zero-point energy. A member may never have been made. Each ion has the lowest form that any start reached. Other isomers weren't searched for, and may lie lower. The check that follows covers only the members that are marked as within it. On 16 measured thresholds of dissociative ionisation (of halomethanes, three hydrides and three carbonyls), ωB97M-V is off by a mean of 0.25 eV (2.1%), which passes the limit of 3% that was set beforehand, as do its trends."], "members": [{"member": "e⁻ + InH → In⁺ + H + 2 e⁻", "ωB97M-V": 8.24, "PBE0-D3(BJ)": 8.19, "r²SCAN-D4": 8.33, "B2GP-PLYP-D3(BJ)": 8.1, "CCSD(T)": 8.21}, {"member": "e⁻ + InHMe → InMe⁺ + H + 2 e⁻", "ωB97M-V": 8.82, "PBE0-D3(BJ)": 8.67, "r²SCAN-D4": 8.77, "B2GP-PLYP-D3(BJ)": 8.57, "CCSD(T)": 8.74}, {"member": "e⁻ + InHMe2 → InMe2⁺ + H + 2 e⁻", "ωB97M-V": 8.87, "PBE0-D3(BJ)": 8.69, "r²SCAN-D4": 8.78, "B2GP-PLYP-D3(BJ)": 8.7, "CCSD(T)": 8.87}], "agreement": {"margin": 0.05, "all methods": {"on_each_member's_sign": {"agree": 3, "disagree": 0}, "on_each_pair's_order": {"agree": 2, "disagree": 0, "too_close_to_tell": 1}}, "PBE0-D3(BJ) against ωB97M-V": {"on_each_member's_sign": {"agree": 3, "disagree": 0}, "on_each_pair's_order": {"agree": 2, "disagree": 0, "too_close_to_tell": 1}, "mean_difference": -0.127, "mean_absolute_difference_as_percent_of_the_mean_size": 1.5, "mean_absolute_difference_in_changes_between_members_as_percent_of_their_mean_size": 20.6}, "r²SCAN-D4 against ωB97M-V": {"on_each_member's_sign": {"agree": 3, "disagree": 0}, "on_each_pair's_order": {"agree": 2, "disagree": 0, "too_close_to_tell": 1}, "mean_difference": -0.0167, "mean_absolute_difference_as_percent_of_the_mean_size": 0.9, "mean_absolute_difference_in_changes_between_members_as_percent_of_their_mean_size": 28.6}, "B2GP-PLYP-D3(BJ) against ωB97M-V": {"on_each_member's_sign": {"agree": 3, "disagree": 0}, "on_each_pair's_order": {"agree": 2, "disagree": 0, "too_close_to_tell": 1}, "mean_difference": -0.187, "mean_absolute_difference_as_percent_of_the_mean_size": 2.2, "mean_absolute_difference_in_changes_between_members_as_percent_of_their_mean_size": 17.5}, "CCSD(T) against ωB97M-V": {"on_each_member's_sign": {"agree": 3, "disagree": 0}, "on_each_pair's_order": {"agree": 2, "disagree": 0, "too_close_to_tell": 1}, "mean_difference": -0.0367, "mean_absolute_difference_as_percent_of_the_mean_size": 0.4, "mean_absolute_difference_in_changes_between_members_as_percent_of_their_mean_size": 12.7}}}, {"quantity": "the threshold at 0 K of dissociative attachment, with the electron on what remains, in eV", "methods_and_checks": ["A threshold is the least energy that an electron has to bring for the parts at rest, with no barrier or resonance calculated, and a negative one means that the step gives out energy. Single points in PySCF, in a triple-zeta basis with diffuse functions (quadruple zeta for CCSD(T)), on ωB97X-D3(BJ) structures, with a shared spin–orbit shift and, unless the value is vertical, zero-point energy. A member may never have been made. Each ion has the lowest form that any start reached. Other isomers weren't searched for, and may lie lower. Thresholds of attachment aren't checked against measurements."], "members": [{"member": "e⁻ + InH → In⁻ + H", "note": "One determinant may give only part of the spin–orbit lowering of the free In⁻, so thresholds that produce it may be too high.", "ωB97M-V": 2.24, "PBE0-D3(BJ)": 1.99, "r²SCAN-D4": 1.97, "B2GP-PLYP-D3(BJ)": 2.14, "CCSD(T)": 2.16}, {"member": "e⁻ + InHMe → InMe⁻ + H", "ωB97M-V": 1.31, "PBE0-D3(BJ)": 1.15, "r²SCAN-D4": 1.21, "B2GP-PLYP-D3(BJ)": 1.14, "CCSD(T)": 1.16}, {"member": "e⁻ + InHMe2 → InMe2⁻ + H", "ωB97M-V": 1.82, "PBE0-D3(BJ)": 1.73, "r²SCAN-D4": 1.72, "B2GP-PLYP-D3(BJ)": 1.68, "CCSD(T)": 1.7}], "agreement": {"margin": 0.05, "all methods": {"on_each_member's_sign": {"agree": 3, "disagree": 0}, "on_each_pair's_order": {"agree": 3, "disagree": 0}}, "PBE0-D3(BJ) against ωB97M-V": {"on_each_member's_sign": {"agree": 3, "disagree": 0}, "on_each_pair's_order": {"agree": 3, "disagree": 0}, "mean_difference": -0.167, "mean_absolute_difference_as_percent_of_the_mean_size": 9.3, "mean_absolute_difference_in_changes_between_members_as_percent_of_their_mean_size": 17.2}, "r²SCAN-D4 against ωB97M-V": {"on_each_member's_sign": {"agree": 3, "disagree": 0}, "on_each_pair's_order": {"agree": 3, "disagree": 0}, "mean_difference": -0.157, "mean_absolute_difference_as_percent_of_the_mean_size": 8.8, "mean_absolute_difference_in_changes_between_members_as_percent_of_their_mean_size": 18.3}, "B2GP-PLYP-D3(BJ) against ωB97M-V": {"on_each_member's_sign": {"agree": 3, "disagree": 0}, "on_each_pair's_order": {"agree": 3, "disagree": 0}, "mean_difference": -0.137, "mean_absolute_difference_as_percent_of_the_mean_size": 7.6, "mean_absolute_difference_in_changes_between_members_as_percent_of_their_mean_size": 7.5}, "CCSD(T) against ωB97M-V": {"on_each_member's_sign": {"agree": 3, "disagree": 0}, "on_each_pair's_order": {"agree": 3, "disagree": 0}, "mean_difference": -0.117, "mean_absolute_difference_as_percent_of_the_mean_size": 6.5, "mean_absolute_difference_in_changes_between_members_as_percent_of_their_mean_size": 7.5}}}]}